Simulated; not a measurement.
{"reaction": "Ti(OEt)4 + H2S → Ti(OEt)3(SH) + EtOH", "what": "Exchange of OEt in tetraethoxotitanium with H2S, in the gas", "ligands": {"OEt": "ethoxo", "SH": "sulfanyl"}, "about": "Each species is calculated as one uncharged molecule in vacuum, in its lowest form found, whatever its form in a real solid, liquid or vapour. Molecules are chosen to fill series, and some have never been made.", "series": ["Exchange of OEt in M(OEt)4 with H2S, in the gas", "Exchange of X in TiX4 with H2S, in the gas", "Exchange of OEt in Ti(OEt)4 with a co-reactant, in the gas"], "method": {"program": "The DFT code, in Gaussian basis sets, with all electrons and scalar relativity (X2C).", "structures": "Shapes, conformers and spins were searched with the learned potential OrbMol-v2. The lowest few of each spin were then relaxed in PBE0-D3(BJ), which also gave the harmonic vibrations. That used x2c-TZVPPall on C and H, and the energies' basis on other atoms.", "energies": "Single points on those structures, each with a search for lower electronic states, in x2c-TZVPPall (quadruple zeta from K on) with added diffuse functions, and with no counterpoise correction. Open shells are unrestricted, and so is a singlet where that lowers it. Each species has the spin that is lowest in ωB97M-V, which is the main method. ωB97M(2) is a double hybrid.", "CCSD(T)": "On restricted Hartree–Fock orbitals, in x2c-TZVPPall, plus MP2's change on going to x2c-QZVPPall with added diffuse functions. Hf to Hg instead have cc-pwCVTZ-PP and cc-pwCVQZ-PP, with core potentials. The valence is correlated, with any shells just under it, and the rest is frozen. It isn't extrapolated to a complete basis.", "thermal_terms": "An ideal gas at 1 bar, of rigid rotors with PBE0-D3(BJ)'s unscaled harmonic vibrations. The entropy of modes under about 100 cm⁻¹ is damped by Grimme's formula. Only one conformer counts, so entropies and free energies of floppy molecules are rough. All the methods share these terms, and the spin–orbit shift.", "charges_and_bond_orders": "Intrinsic charges and spin populations come from the DFT code's own form of intrinsic atomic orbitals, and bond orders are Wiberg–Mayer indices in similar orbitals.", "spin_orbit_coupling": "Only degenerate radicals' first-order lowering is counted, from their PBE0 orbitals, or for a free atom from the DFT code's built-in PBE atom."}, "check_against_measurements": "This reaction counts as unchecked, as the check had too few cases like it. On 30 measured exchange enthalpies (nearly all the mean, per ligand, of replacing all of a centre's halides, methyls or hydrides with HF or water), ωB97M-V is off by a mean of 5 kJ/mol (11%), and passes the marks that were set beforehand.", "check_of_the_search": "Of 139 random reactions that were searched again, with 2.5 times the effort and other random starts, 0 of 263 species and 2 of 32 saddles came out over 4 kJ/mol lower. The largest fall in a barrier was 41 kJ/mol (13%). The reaction enthalpies moved by a mean of 0.1 kJ/mol (0.04%). That leaves out 1 whose repeat hadn't ended.", "products_less_reactants": {"enthalpy_at_298_K_kJ_per_mol": {"ωB97M-V": 31.7, "PBE0-D3(BJ)": 25.6, "r²SCAN-D4": 30.8, "ωB97M(2)": 28.2, "CCSD(T)": 32.2}, "agreement": "The 5 values agree on its sign. They span 7 kJ/mol, or 21% of ωB97M-V's.", "its_parts_kJ_per_mol": {"ωB97M-V electronic energy": 23.3, "spin–orbit shift": 0.0, "PBE0-D3(BJ) zero-point energy": 10.8, "heating to 298 K": -2.4}, "PBE0-D3(BJ)_entropy_at_298_K_J_per_mol_K": 20, "ωB97M-V_Gibbs_energy_at_1_bar_kJ_per_mol": {"298 K": 26, "500 K": 19, "700 K": 12}, "D3(BJ)_dispersion's_part_of_PBE0's_value_kJ_per_mol": 2.8}, "barrier": {"path": "One step, in the reactant's spin, in which one molecule of the co-reactant binds to the centre, and passes a hydrogen to the leaving ligand's donor atom. No other mechanism was searched, and one may be faster. Any complex of the two reactants isn't calculated here. Where a Lewis acid meets a base such as NH3 or H2O, the barrier from their complex can be higher by 100 kJ/mol or more.", "search": "It's the lowest found in 48 tries with the learned potential OrbMol-v2, refined in PBE0-D3(BJ). Only the potential's own saddle, which lies close by, was followed downhill to both sides.", "check_against_measurements": "This kind of step is unchecked, as the check had no such case. A check on 9 measured activation energies (of β-hydride elimination from alkyls of B, Al and Ga, and of the decay of SiH4, Si2H6 and GeH4) missed its marks, as only 5 gave a saddle in PBE0. With ωB97M-V added for such saddles, 9 of the same cases give one, and ωB97M-V is off by a mean of 10 kJ/mol (6.3%), and most on Si2H6, whose saddle lies under its products. Its changes between like molecules are 83% off, and too few are clear for a verdict.", "notes": ["In enthalpy the saddle lies below the separate products, so parting those takes more than this barrier."], "from_the_separate_reactants_to_the_saddle_without_tunnelling": {"enthalpy_at_298_K_kJ_per_mol": {"ωB97M-V": 27.1, "PBE0-D3(BJ)": 14.8, "r²SCAN-D4": 10.0, "ωB97M(2)": 23.2, "CCSD(T)": 23.4}, "agreement": "The 5 values agree on its sign. They span 17 kJ/mol, or 63% of ωB97M-V's.", "its_parts_kJ_per_mol": {"ωB97M-V electronic energy": 29.9, "spin–orbit shift": 0.0, "PBE0-D3(BJ) zero-point energy": 1.8, "heating to 298 K": -4.6}, "PBE0-D3(BJ)_entropy_at_298_K_J_per_mol_K": -174, "ωB97M-V_Gibbs_energy_at_1_bar_kJ_per_mol": {"298 K": 79, "500 K": 113, "700 K": 147}, "D3(BJ)_dispersion's_part_of_PBE0's_value_kJ_per_mol": -17.4}, "saddle_in_PBE0-D3(BJ)": {"imaginary_wavenumber_cm⁻¹": 864, "breaking": [{"bond": "S–H", "length_Å": 1.596, "order": 0.53}, {"bond": "Ti–O", "length_Å": 1.955, "order": 0.55}], "forming": [{"bond": "O–H", "length_Å": 1.238, "order": 0.37}, {"bond": "Ti–S", "length_Å": 2.916, "order": 0.23}], "moving_hydrogen's_intrinsic_charge_e": 0.24, "centre's_intrinsic_charge_e": 1.48, "atoms_Å": "Ti 0.000 0.000 0.000; C -1.130 -3.532 -0.590; C 0.107 -2.771 -1.015; O 0.413 -1.739 -0.116; H -0.992 -3.970 0.401; H -1.340 -4.339 -1.294; H -1.997 -2.869 -0.558; H 0.969 -3.446 -1.059; H -0.036 -2.349 -2.017; C -0.606 -0.789 3.494; C -1.634 -1.037 2.415; O -1.450 -0.185 1.299; H -0.659 0.241 3.853; H 0.402 -0.971 3.116; H -0.780 -1.455 4.341; H -1.576 -2.069 2.059; H -2.646 -0.871 2.795; C 0.602 2.274 -2.754; C -0.601 1.364 -2.669; O -0.452 0.396 -1.671; H 1.509 1.697 -2.945; H 0.475 2.997 -3.563; H 0.725 2.821 -1.818; H -1.503 1.950 -2.458; H -0.761 0.845 -3.621; C 2.123 2.139 2.501; C 2.180 1.902 1.010; O 1.461 0.752 0.660; H 2.516 1.278 3.044; H 1.094 2.313 2.821; H 2.716 3.017 2.766; H 1.768 2.764 0.475; H 3.216 1.765 0.682; S -1.278 2.504 0.773; H -1.596 1.044 1.333; H -2.299 2.479 -0.096"}}, "rates": {"method": "Transition-state theory for this one path, with no tunnelling or recrossing, for a free precursor molecule in 100 Pa of the co-reactant. It's capped where the step or its reverse would outrun the collisions of hard spheres 5 Å across. Where the two bind by over about 90 kJ/mol, most of the precursor can be held as their complex, and reacts more slowly than this. It's the forward rate alone, in the high-pressure limit, so a small molecule at a reactor's pressure can be far slower, and a surface far faster. The rates aren't checked against measurements, and an error of 10 kJ/mol changes one 8-fold at 300 °C. The methods share their entropies, whose error can be tenfold too, and isn't in the spread.", "200 °C": {"log10_of_the_rate_per_s": {"ωB97M-V": -2.0, "PBE0-D3(BJ)": -0.7, "r²SCAN-D4": -0.1, "ωB97M(2)": -1.6, "CCSD(T)": -1.6}, "spread_across_methods_in_powers_of_ten": 1.9, "in_ωB97M-V": {"set_by": "the saddle", "ΔH_kJ_per_mol": 28, "log10_of_the_prefactor_of_exp(−ΔH/RT)_per_s": 1.1}}, "300 °C": {"log10_of_the_rate_per_s": {"ωB97M-V": -1.4, "PBE0-D3(BJ)": -0.2, "r²SCAN-D4": 0.2, "ωB97M(2)": -1.0, "CCSD(T)": -1.0}, "spread_across_methods_in_powers_of_ten": 1.6, "in_ωB97M-V": {"set_by": "the saddle", "ΔH_kJ_per_mol": 29, "log10_of_the_prefactor_of_exp(−ΔH/RT)_per_s": 1.3}}, "400 °C": {"log10_of_the_rate_per_s": {"ωB97M-V": -0.9, "PBE0-D3(BJ)": 0.1, "r²SCAN-D4": 0.4, "ωB97M(2)": -0.6, "CCSD(T)": -0.6}, "spread_across_methods_in_powers_of_ten": 1.3, "in_ωB97M-V": {"set_by": "the saddle", "ΔH_kJ_per_mol": 30, "log10_of_the_prefactor_of_exp(−ΔH/RT)_per_s": 1.4}}}, "species": [{"species": "Ti(OEt)4", "name": "tetraethoxotitanium", "formula": "C8H20O4Ti", "spin": "singlet", "starts_relaxed": {"by the learned potential": 48, "by DFT, until clearly higher": 2}, "in_PBE0-D3(BJ)": {"bonds_to_the_centre": [{"ligand": "OEt", "count": 4, "distances_Å": {"Ti–O": 1.797}, "bond_order": 0.96, "relaxed_force_constant_N_per_m": 332, "ligand's_intrinsic_charge_e": -0.38}], "angles_degrees": {"O–Ti–O": [108, 109, 110, 111, 112]}, "centre's_charge_e": {"intrinsic": 1.49, "Bader": 2.32}, "dipole_moment_D": 0.45, "highest_filled_level_eV": -7.48, "orbital_gap_eV": 6.9, "zero_point_energy_kJ_per_mol": 737.7, "entropy_at_298_K_J_per_mol_K": 611, "strongest_harmonic_infrared_bands_[cm⁻¹,km/mol]": [[633, 507], [1165, 606], [1177, 682], [1180, 500], [3010, 320]], "atoms_Å": "Ti 0.000 0.000 0.000; C -1.296 -3.395 -0.333; C -0.127 -2.803 -1.092; O 0.410 -1.695 -0.432; H -0.987 -3.695 0.670; H -1.684 -4.275 -0.851; H -2.104 -2.667 -0.241; H 0.666 -3.551 -1.204; H -0.444 -2.513 -2.102; C -0.270 -1.049 3.322; C -1.507 -0.655 2.542; O -1.194 -0.013 1.341; H 0.328 -0.169 3.566; H 0.350 -1.735 2.740; H -0.547 -1.545 4.255; H -2.110 -1.545 2.324; H -2.131 0.019 3.139; C 0.124 2.941 -2.128; C -0.630 1.680 -2.489; O -0.761 0.816 -1.400; H 1.130 2.700 -1.778; H 0.208 3.597 -2.997; H -0.396 3.483 -1.336; H -1.635 1.932 -2.847; H -0.119 1.157 -3.307; C 1.264 2.766 1.908; C 2.169 1.668 1.393; O 1.510 0.810 0.512; H 0.404 2.343 2.430; H 0.894 3.377 1.083; H 1.805 3.414 2.600; H 3.030 2.101 0.872; H 2.564 1.080 2.231"}}, {"species": "H2S", "name": "hydrogen sulfide", "formula": "H2S", "smiles": "S", "spin": "singlet"}, {"species": "Ti(OEt)3(SH)", "name": "triethoxo(sulfanyl)titanium", "formula": "C6H16O3STi", "spin": "singlet", "starts_relaxed": {"by the learned potential": 52, "by DFT, until clearly higher": 3}, "in_PBE0-D3(BJ)": {"bonds_to_the_centre": [{"ligand": "OEt", "count": 2, "distances_Å": {"Ti–O": 1.781}, "bond_order": 1.02, "relaxed_force_constant_N_per_m": 368, "ligand's_intrinsic_charge_e": -0.34}, {"ligand": "OEt", "count": 1, "distances_Å": {"Ti–O": 1.756}, "bond_order": 1.08, "relaxed_force_constant_N_per_m": 431, "ligand's_intrinsic_charge_e": -0.3}, {"ligand": "SH", "count": 1, "distances_Å": {"Ti–S": 2.333}, "bond_order": 0.9, "relaxed_force_constant_N_per_m": 176, "ligand's_intrinsic_charge_e": -0.41}], "angles_degrees": {"O–Ti–O": [109, 114], "O–Ti–S": [101, 109, 110]}, "centre's_charge_e": {"intrinsic": 1.38, "Bader": 2.22}, "dipole_moment_D": 2.52, "highest_filled_level_eV": -6.79, "orbital_gap_eV": 5.53, "zero_point_energy_kJ_per_mol": 577.9, "entropy_at_298_K_J_per_mol_K": 566, "strongest_harmonic_infrared_bands_[cm⁻¹,km/mol]": [[644, 145], [1168, 854], [1179, 287], [1226, 282], [3021, 225]], "atoms_Å": "Ti 0.000 0.000 0.000; C 0.839 -2.066 -2.642; C 1.693 -2.090 -1.392; O 1.306 -1.119 -0.461; H -0.208 -2.249 -2.391; H 1.165 -2.839 -3.340; H 0.914 -1.099 -3.142; H 2.746 -1.922 -1.644; H 1.626 -3.071 -0.909; C -0.961 2.834 1.713; C 0.236 2.057 2.214; O 0.537 0.954 1.406; H -0.778 3.218 0.707; H -1.846 2.196 1.683; H -1.167 3.680 2.371; H 0.051 1.692 3.231; H 1.122 2.701 2.257; C -2.380 0.775 -2.949; C -1.123 1.497 -2.519; O -0.622 0.958 -1.333; H -2.175 -0.282 -3.125; H -2.769 1.212 -3.870; H -3.148 0.850 -2.177; H -0.352 1.422 -3.294; H -1.326 2.561 -2.358; S -1.892 -1.246 0.558; H -1.275 -1.905 1.555"}}, {"species": "EtOH", "name": "ethanol", "formula": "C2H6O", "smiles": "CCO", "spin": "singlet"}], "run_times": ["search over shapes, conformers and spins, with the learned potential OrbMol-v2, 4 runs (3 to 33 atoms): 17 to 413 s each on 4 vCPUs (AMD EPYC).", "PBE0-D3(BJ) relaxations and vibrations, in the DFT code, 2 runs (27 to 33 atoms): 264 to 512 s each on 16 vCPUs (AMD EPYC).", "single points in four functionals, with PBE0's charges and bond orders, in the DFT code, 3 runs (27 to 36 atoms): 123 to 376 s each on 16 vCPUs (AMD EPYC).", "PBE0-D3(BJ) relaxations and vibrations, in the DFT code, 2 runs (3 to 9 atoms): 8 to 13 s each on 4 vCPUs (AMD EPYC).", "single points in four functionals, with PBE0's charges and bond orders, in the DFT code, 2 runs (3 to 9 atoms): 10 to 28 s each on 4 vCPUs (AMD EPYC).", "CCSD(T) in a triple-zeta basis, and MP2 in a quadruple-zeta one, in the DFT code, 3 runs (27 to 36 atoms): 52 to 89 s each on one H200.", "CCSD(T) in a triple-zeta basis, and MP2 in a quadruple-zeta one, in the DFT code (3 atoms): 7 s on 4 vCPUs (AMD EPYC).", "CCSD(T) in a triple-zeta basis, and MP2 in a quadruple-zeta one, in the DFT code (9 atoms): 7 s on 8 vCPUs (AMD EPYC).", "search for the saddle point, with the learned potential OrbMol-v2 (36 atoms): 2,156 s on 4 vCPUs (AMD EPYC).", "PBE0-D3(BJ) saddle search and vibrations, in the DFT code (36 atoms): 406 s on 16 vCPUs (AMD EPYC)."]}